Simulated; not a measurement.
{"material": "amorphous SiO₂/largely crystalline HfO₂ with an oxide layer of Ge", "family": "dipole layers between amorphous silica and largely crystalline hafnia", "design": {"dopant": "Ge", "codopant": null, "share": 50}, "added_cations_1e14_per_cm2": {"Ge": 7.26}, "method": "Learned potentials made this structure. NEP89 quenched the two films, and PET-MAD relaxed them, and then, with every mass set to 25 u, melted the middle of the stack at 5000 K, held it at 3200 K for 4.5 ps, cooled it to 1400 K in 9 ps and then to 100 K, and relaxed it. r²SCAN at 500 eV (PAW, Γ point, dipole correction) then relaxed it for up to 12 steps, towards 0.12 eV/Å. Atoms tagged 0 stayed where the potentials put them, and those tagged 2 moved as one body. The undoped stacks' and crystalline oxides' values were calculated beforehand in the DFT code, with the same PAW files. A threshold shift is the vacuum step of a blank, which is the same stack with a layer of HfO₂, less this stack's.", "check_against_measurements": "This method missed its check: for six elements, differences between mean shifts were 0.32 V off, where 0.25 was allowed and predicting no change gives 0.44. That supports a large change's direction, and not its size. The other quantities are unchecked. No measured shift was compared for Ge.", "limits": "There is no silicon channel, gate metal or fixed charge, and the layer was put at the interface by hand. The potentials have no explicit long-range electrostatics. PET-MAD's energies favour large dipoles more than r²SCAN's do, so it probably exaggerates differences between layers. The slab's free faces can set its gap. The melt's height is fixed by an assumed volume for each oxide, which the added thickness mostly repeats.", "note": "This is one small glass. Its step scatters from glass to glass by 0.6 to 1.2 V, depending on the layer, so only the mean of many is a prediction. A state's shares are as the DFT code divides it among the atoms, and another division would give other shares.", "zero_of_the_shifts": "The blank only adds HfO₂ to HfO₂, which should shift nothing, yet its vacuum step lies 0.26 ± 0.05 V from that of the stack with no layer, for an unknown cause. So the zero of these shifts is unsure by about that much, and those from the blank were mostly more negative than the measured ones.", "threshold_shift_of_all_cells_V": {"mean": 0.011, "standard_error": 0.078, "cells": 122, "mean_from_the_stack_with_no_layer": 0.277}, "r2SCAN": {"vacuum_step_hafnia_less_silica_eV": -1.555, "slab_gap_eV": 4.022, "highest_filled_state_shares": {"O": 0.95, "Si": 0.0, "Hf": 0.05, "Ge": 0.0}, "lowest_empty_state_shares": {"O": 0.58, "Si": 0.05, "Hf": 0.11, "Ge": 0.26}, "threshold_shift_V": 0.133, "largest_force_left_eV_per_angstrom": 0.107, "dopants": {"Ge": {"effective_coordination_number": 3.95, "oxygen_bond_angstrom": 1.752, "share_of_its_oxygens_on_Si": 0.31, "share_of_its_oxygens_on_Hf": 0.5}}, "Si_O_Si_bridges": 41, "oxygens_on_one_Si": 14, "O_O_bonds": 0}, "structure_from_the_learned_potentials": {"cell_angstrom": [10.5, 10.5, 29.0], "elements": "O O Si O O O O O O Si Si O Si Si Si O O O Si O O O Si O O O Si Si O O Si O O O Si O Si O O Si O O O O O Si O Si O Si Si O O Si Si Si O O O O O Si O O O O Si Si O O O O Hf Hf O Hf O O Hf O Hf O O Hf Hf O Hf O Hf O O O O O O Hf O O O O O Hf O Hf O O Hf Hf O O Hf O O O O O O O O O Hf O O O O Hf O O Hf Hf Hf O O Hf O Hf Hf O O O O O Hf O Ge O O O Ge Ge O Ge O O O O O O O Ge Ge Ge O O O Ge O O", "tags": "100001000111110101000100000111101001000111011101100111001001000100101010111212121111222121222211111122111121212122212122121122121111222222221122111111111111111111111111", "positions_angstrom": [[5.535, 4.573, 10.156], [2.27, 1.735, 8.344], [4.449, 5.534, 6.146], [8.019, 7.15, 5.153], [8.524, 3.012, 6.378], [2.785, 7.483, 9.786], [5.318, 6.712, 5.405], [0.569, 9.319, 8.593], [6.514, 10.289, 7.644], [2.862, 0.833, 9.542], [2.491, 7.417, 14.259], [5.572, 8.429, 9.378], [4.101, 5.886, 16.264], [3.731, 10.046, 13.825], [6.81, 8.898, 8.461], [4.96, 4.237, 18.047], [5.598, 1.404, 5.781], [8.311, 9.06, 9.097], [6.651, 0.181, 6.046], [6.735, 7.722, 7.351], [9.37, 0.597, 7.797], [4.162, 0.674, 12.737], [8.494, 4.187, 7.49], [1.124, 5.967, 8.269], [9.398, 8.479, 6.844], [2.342, 7.92, 7.122], [1.857, 1.486, 6.756], [9.272, 3.172, 10.1], [4.32, 1.264, 10.092], [3.71, 7.225, 15.35], [7.456, 1.304, 11.929], [7.057, 4.287, 8.191], [10.479, 6.988, 10.309], [2.818, 5.676, 6.052], [5.484, 4.293, 8.536], [8.602, 4.525, 10.672], [4.62, 2.615, 6.278], [8.17, 0.663, 5.609], [8.886, 5.684, 7.074], [4.274, 8.026, 10.288], [1.155, 7.891, 15.061], [4.836, 6.901, 11.292], [1.88, 10.378, 6.524], [3.125, 8.601, 13.347], [0.216, 2.891, 10.703], [1.482, 6.48, 9.789], [4.791, 5.529, 7.741], [1.124, 2.173, 11.821], [4.074, 9.384, 11.115], [1.972, 9.331, 7.757], [1.638, 6.504, 6.802], [8.188, 0.515, 13.176], [0.263, 1.404, 12.963], [1.452, 5.063, 12.384], [9.27, 1.555, 6.474], [6.573, 7.714, 5.731], [1.897, 5.324, 10.841], [0.367, 1.914, 6.197], [4.869, 4.063, 5.546], [6.485, 2.204, 12.903], [4.868, 2.918, 7.88], [9.285, 6.987, 6.192], [3.149, 9.836, 8.749], [7.708, 6.775, 11.312], [9.59, 3.572, 8.518], [6.321, 9.27, 5.259], [4.822, 0.299, 11.291], [9.541, 9.507, 8.1], [1.939, 1.069, 10.905], [3.066, 2.214, 5.959], [1.805, 3.47, 12.601], [0.346, 6.641, 5.801], [4.862, 7.124, 19.457], [8.369, 4.564, 19.588], [10.43, 0.591, 20.192], [3.161, 0.604, 22.31], [7.09, 2.984, 19.878], [8.41, 9.696, 21.831], [5.058, 3.541, 19.911], [6.659, 7.291, 23.844], [1.548, 3.605, 16.829], [7.176, 9.978, 16.069], [9.973, 5.697, 20.191], [6.722, 1.074, 14.551], [10.16, 5.852, 22.321], [3.156, 4.478, 23.794], [8.414, 3.187, 23.417], [6.172, 2.307, 15.994], [4.912, 8.439, 23.415], [2.566, 0.085, 14.767], [1.412, 6.968, 22.028], [4.909, 1.722, 22.024], [4.911, 6.97, 22.026], [3.158, 9.728, 23.778], [1.356, 9.551, 17.512], [8.437, 1.348, 19.692], [2.791, 5.027, 16.38], [3.195, 3.125, 20.259], [10.48, 4.383, 15.937], [3.522, 8.634, 19.598], [10.159, 7.29, 23.843], [3.161, 5.851, 22.321], [1.548, 1.736, 18.163], [1.285, 6.226, 19.462], [3.395, 2.431, 16.428], [8.758, 0.63, 17.917], [6.66, 5.854, 22.318], [2.445, 0.604, 16.624], [10.164, 2.037, 23.837], [3.264, 5.996, 20.118], [8.411, 8.442, 23.416], [9.411, 8.343, 16.974], [8.416, 4.446, 21.838], [1.415, 1.722, 22.019], [1.406, 9.693, 21.83], [8.263, 4.307, 17.609], [6.663, 9.734, 23.787], [5.943, 8.714, 18.537], [4.916, 9.694, 21.831], [10.165, 4.48, 23.795], [1.333, 2.605, 19.915], [3.16, 2.034, 23.844], [0.6, 8.063, 19.761], [5.158, 9.982, 14.677], [4.906, 4.444, 21.838], [4.91, 3.187, 23.419], [1.266, 4.263, 18.712], [6.661, 4.48, 23.789], [1.488, 9.714, 19.663], [4.855, 10.32, 19.349], [5.548, 8.718, 16.421], [6.445, 5.71, 20.083], [8.409, 6.971, 22.026], [10.162, 0.602, 22.311], [6.66, 2.04, 23.84], [1.411, 8.437, 23.415], [6.66, 0.605, 22.312], [3.163, 7.288, 23.847], [10.16, 9.732, 23.786], [8.412, 1.722, 22.024], [9.891, 10.342, 15.292], [9.68, 2.993, 19.798], [1.413, 3.186, 23.417], [1.411, 4.442, 21.836], [4.964, 2.739, 17.127], [8.696, 2.345, 15.142], [1.165, 6.696, 17.566], [8.297, 1.985, 10.694], [10.185, 1.43, 14.609], [9.312, 6.021, 11.234], [5.031, 1.773, 18.643], [0.638, 8.087, 16.726], [0.98, 1.95, 15.67], [3.034, 0.52, 20.205], [5.216, 4.984, 15.518], [4.165, 10.153, 17.271], [6.428, 0.234, 11.219], [4.693, 6.814, 17.485], [10.356, 5.444, 12.551], [8.833, 9.964, 16.639], [8.8, 4.02, 15.97], [6.167, 5.788, 11.321], [6.074, 5.234, 12.962], [2.245, 6.054, 13.412], [6.669, 0.418, 20.208], [6.48, 5.762, 14.574], [8.047, 5.074, 14.829], [6.443, 7.377, 15.235]]}, "structure_after_r2SCAN": {"cell_angstrom": [10.5, 10.5, 29.0], "elements": "O O Si O O O O O O Si Si O Si Si Si O O O Si O O O Si O O O Si Si O O Si O O O Si O Si O O Si O O O O O Si O Si O Si Si O O Si Si Si O O O O O Si O O O O Si Si O O O O Hf Hf O Hf O O Hf O Hf O O Hf Hf O Hf O Hf O O O O O O Hf O O O O O Hf O Hf O O Hf Hf O O Hf O O O O O O O O O Hf O O O O Hf O O Hf Hf Hf O O Hf O Hf Hf O O O O O Hf O Ge O O O Ge Ge O Ge O O O O O O O Ge Ge Ge O O O Ge O O", "tags": "100001000111110101000100000111101001000111011101100111001001000100101010111212121111222121222211111122111121212122212122121122121111222222221122111111111111111111111111", "positions_angstrom": [[5.548, 4.562, 10.144], [2.27, 1.735, 8.344], [4.449, 5.534, 6.146], [8.019, 7.15, 5.153], [8.524, 3.012, 6.378], [2.867, 7.373, 9.811], [5.318, 6.712, 5.405], [0.569, 9.319, 8.593], [6.514, 10.289, 7.644], [2.902, 0.812, 9.51], [2.832, 7.097, 14.129], [5.595, 8.371, 9.366], [4.398, 5.451, 16.081], [4.03, 9.737, 13.752], [6.81, 8.898, 8.461], [5.291, 3.772, 17.972], [5.598, 1.404, 5.781], [8.313, 9.058, 9.091], [6.651, 0.181, 6.046], [6.735, 7.722, 7.351], [9.37, 0.597, 7.797], [4.362, 0.486, 12.759], [8.494, 4.187, 7.49], [1.124, 5.967, 8.269], [9.398, 8.479, 6.844], [2.342, 7.92, 7.122], [1.857, 1.486, 6.756], [9.302, 3.09, 10.082], [4.347, 1.249, 10.097], [4.078, 6.814, 15.17], [7.57, 1.082, 11.814], [7.057, 4.287, 8.191], [10.582, 6.936, 10.366], [2.818, 5.676, 6.052], [5.484, 4.293, 8.536], [8.69, 4.436, 10.727], [4.62, 2.615, 6.278], [8.17, 0.663, 5.609], [8.886, 5.684, 7.074], [4.344, 7.935, 10.311], [1.522, 7.534, 14.98], [4.985, 6.87, 11.335], [1.88, 10.378, 6.524], [3.458, 8.29, 13.238], [0.23, 2.727, 10.684], [1.544, 6.4, 9.79], [4.791, 5.529, 7.741], [1.176, 2.012, 11.77], [4.087, 9.331, 11.049], [1.972, 9.331, 7.757], [1.638, 6.504, 6.802], [8.346, 0.14, 12.907], [0.426, 1.159, 12.918], [1.567, 4.88, 12.293], [9.27, 1.555, 6.474], [6.573, 7.714, 5.731], [1.937, 5.146, 10.729], [0.367, 1.914, 6.197], [4.869, 4.063, 5.546], [6.722, 1.927, 12.939], [4.868, 2.918, 7.88], [9.285, 6.987, 6.192], [3.149, 9.836, 8.749], [7.828, 6.706, 11.317], [9.59, 3.572, 8.518], [6.321, 9.27, 5.259], [4.877, 0.223, 11.235], [9.541, 9.507, 8.1], [1.987, 0.933, 10.861], [3.066, 2.214, 5.959], [1.878, 3.292, 12.528], [0.346, 6.641, 5.801], [5.246, 6.581, 19.297], [8.756, 4.053, 19.477], [10.828, 0.071, 20.08], [3.57, 0.055, 22.19], [7.49, 2.46, 19.77], [8.819, 9.147, 21.711], [5.456, 3.02, 19.803], [7.068, 6.742, 23.724], [1.892, 3.161, 16.718], [7.497, 9.506, 15.97], [10.382, 5.169, 20.075], [7.076, 0.662, 14.449], [10.569, 5.303, 22.201], [3.565, 3.929, 23.674], [8.822, 2.638, 23.297], [6.546, 1.876, 15.928], [5.32, 7.89, 23.295], [2.848, -0.336, 14.727], [1.82, 6.419, 21.908], [5.318, 1.174, 21.904], [5.32, 6.421, 21.906], [3.567, 9.179, 23.658], [1.703, 9.088, 17.432], [8.843, 0.831, 19.575], [3.093, 4.584, 16.157], [3.599, 2.59, 20.181], [10.791, 3.912, 15.851], [3.916, 8.099, 19.484], [10.568, 6.741, 23.724], [3.569, 5.302, 22.201], [1.942, 1.283, 18.077], [1.682, 5.735, 19.359], [3.751, 1.983, 16.328], [9.152, 0.098, 17.799], [7.068, 5.305, 22.198], [2.82, 0.149, 16.585], [10.573, 1.488, 23.717], [3.664, 5.47, 20.006], [8.819, 7.893, 23.296], [9.775, 7.853, 16.834], [8.824, 3.897, 21.718], [1.823, 1.173, 21.899], [1.815, 9.145, 21.71], [8.577, 3.855, 17.497], [7.072, 9.185, 23.667], [6.314, 8.19, 18.39], [5.325, 9.146, 21.712], [10.574, 3.931, 23.675], [1.733, 2.122, 19.823], [3.569, 1.485, 23.724], [0.97, 7.554, 19.647], [5.474, 9.607, 14.56], [5.315, 3.895, 21.718], [5.319, 2.638, 23.299], [1.683, 3.788, 18.61], [7.07, 3.932, 23.669], [1.889, 9.186, 19.572], [5.255, 9.804, 19.23], [5.872, 8.252, 16.291], [6.84, 5.182, 19.97], [8.818, 6.422, 21.907], [10.571, 0.054, 22.191], [7.069, 1.491, 23.72], [1.82, 7.889, 23.295], [7.069, 0.056, 22.192], [3.572, 6.739, 23.727], [10.569, 9.183, 23.666], [8.821, 1.173, 21.904], [10.124, 9.886, 15.093], [10.068, 2.485, 19.638], [1.822, 2.638, 23.297], [1.82, 3.894, 21.716], [5.317, 2.288, 17.03], [9.008, 1.871, 15.092], [1.575, 6.232, 17.458], [8.315, 1.889, 10.596], [10.511, 1.007, 14.584], [9.424, 5.936, 11.261], [5.406, 1.271, 18.52], [1.009, 7.622, 16.644], [1.286, 1.46, 15.661], [3.446, -0.01, 20.084], [5.542, 4.538, 15.404], [4.515, 9.662, 17.181], [6.468, 0.13, 11.053], [4.965, 6.349, 17.332], [10.506, 5.339, 12.541], [9.164, 9.46, 16.499], [9.106, 3.558, 15.867], [6.292, 5.722, 11.293], [6.284, 4.991, 12.854], [2.51, 5.785, 13.253], [7.072, -0.114, 20.078], [6.805, 5.322, 14.476], [8.334, 4.533, 14.663], [6.834, 6.923, 15.161]]}, "run_times": ["melt and quench of 2 cells with the learned potential PET-MAD, 64 runs (168 atoms): 2,081 to 5,471 s each on 4 vCPUs (AMD EPYC, Intel Xeon).", "r²SCAN relaxation, 127 runs (168 atoms): 105 to 749 s each on 16 vCPUs (AMD EPYC, Intel Xeon).", "HSE06 single point, 4 runs (168 atoms): 431 to 1,491 s each on 16 vCPUs (AMD EPYC, Intel Xeon)."]}